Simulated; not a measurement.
{"formula": "Sc6In5Ga", "space_group": "Cmmm", "property": "electric field gradients and quadrupole couplings", "method": {"name": "r²SCAN", "program": "dft", "known_error": "In our tests on 74 crystals, none a known magnet or with a U, 83 quadrupole couplings lay typically 10% from the measured ones, but small ones can be far off, and in four salts with nearly degenerate d orbitals Fe's Mössbauer splittings were mostly 1.6 to 3 times too large."}, "notes": ["The gradients are for atoms at rest. Vzz is the tensor's principal value of largest size. A coupling is the size of eQVzz/h, for the isotope's tabulated quadrupole moment Q (Stone, IAEA, INDC(NDS)-0833, 2021). A site's number counts its element's sites in the structure's order.", "Spin–orbit coupling is left out, which can move the gradients at and beside In. In our tests it moved some heavy elements' by next to nothing, and Bi's in Bi₂Se₃ by over half.", "The gradients are those of the magnetic state, whose order, uneven filling of the orbitals or slight distortion can give a site a gradient or an asymmetry that the structure's symmetry forbids. Where it makes a site's atoms differ, the largest is given. An NQR line leaves out the hyperfine field of that order, which would split it.", "The remaining notes are on the crystal's structure and ground state.", "r²SCAN can give a metal moments that are too large, or that the real one lacks, and can choose the wrong order."], "structure": {"cell": {"a": 4.488, "b": 13.485, "c": 8.601}, "sites": [["Sc", "4k", 0, 0, 0.2589], ["Sc", "8n", 0, 0.3356, 0.2544], ["In", "2b", 0.5, 0, 0], ["In", "4i", 0, 0.1665, 0], ["In", "4j", 0, 0.1663, 0.5], ["Ga", "2c", 0.5, 0, 0.5]], "relaxed_in": "r²SCAN", "starting_structure": "a calculated one from the Alexandria database"}, "values": {"sites": {"Sc1": {"Vzz_1e21_V_per_m2": 1.05, "asymmetry": 0.39, "isotope": "45Sc", "quadrupole_coupling_size_MHz": 5.57, "highest_NQR_line_MHz": 1.17}, "Sc2": {"Vzz_1e21_V_per_m2": 1.03, "asymmetry": 0.22, "isotope": "45Sc", "quadrupole_coupling_size_MHz": 5.46, "highest_NQR_line_MHz": 1.16}, "In1": {"Vzz_1e21_V_per_m2": -13.7, "asymmetry": 0.11, "isotope": "115In", "quadrupole_coupling_size_MHz": 255, "highest_NQR_line_MHz": 42.5}, "In2": {"Vzz_1e21_V_per_m2": -12.6, "asymmetry": 0.07, "isotope": "115In", "quadrupole_coupling_size_MHz": 235, "highest_NQR_line_MHz": 39.2}, "In3": {"Vzz_1e21_V_per_m2": -14.4, "asymmetry": 0.0, "isotope": "115In", "quadrupole_coupling_size_MHz": 269, "highest_NQR_line_MHz": 44.8}, "Ga": {"Vzz_1e21_V_per_m2": -8.27, "asymmetry": 0.02, "Vzz_axis": "along c", "isotope": "69Ga", "quadrupole_coupling_size_MHz": 34.2, "highest_NQR_line_MHz": 17.1}}}, "ground_state": {"method": "r²SCAN", "program": "dft", "energy_above_hull_meV_per_atom": 22, "magnetic_order": "antiferromagnetic"}, "notes_on_the_results": {"notes": ["By Löwdin's projections, Ga's p orbital along the axis of Vzz holds 1.04 electrons, and the two across it 0.76 each on average. These counts move charge from anions to cations, so they compare only between sites with like neighbours, and to about 0.03 electron. In our tests such counts followed large changes of a gradient, but not always those of about 10%.", "At Sc1, Sc2, In1, In2 and In3, a coarser mesh of k-points may change the gradient by up to a quarter, or by 0.04 × 10²¹ V/m² where it is small."]}, "run_times": {"this_property": ["r²SCAN single point with electric field gradients, 2 runs (12 atoms, spin-polarised): 61 s (400 k-points) and 2.0 min (750 k-points) on 16 vCPUs (AMD EPYC).", "r²SCAN single point (12 atoms, 400 k-points, spin-polarised): 87 s on 16 vCPUs (AMD EPYC).", "Together these used 71 vCPU-minutes."]}}